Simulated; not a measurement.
{"formula": "CeHBrCl", "space_group": "P-6m2", "property": "refractive index and optical absorption", "method": {"name": "r²SCAN+rVV10 by independent particles, moved to HSE06's gap, without excitons, local fields, phonons or spin–orbit coupling", "program": "dft", "known_error": "We have no test on magnets, and in our tests on 54 other crystals with direct gaps over 1.2 eV, it missed the refractive index measured below the gap by 3% on average."}, "notes": ["Spin–orbit coupling, which is left out, splits a partly filled f shell, and may change the gap and this spectrum markedly.", "The onsets share the error of HSE06's gap. We have no test on such magnets, and in our tests on 44 magnetic insulators of 3d metals HSE06 missed the measured gap by 0.7 eV on average.", "The remaining notes are on the crystal's structure and ground state.", "r²SCAN leaves the 4f electron of trivalent Ce at the Fermi level, which can make an insulator a metal. A partly filled 4f shell has several states in r²SCAN, and a calculation can end in one that is up to 0.1 eV per atom above the lowest.", "Beside the open 4f shell of trivalent Ce, Eu or Yb, the gap in r²SCAN+rVV10 usually opens at the 4f levels, and was 4 to 8 times too narrow in our tests on five oxides.", "r²SCAN+rVV10 can choose the wrong magnetic order, or give one to a crystal that really has none."], "caution": "Some of these results are doubtful; see the notes after them.", "values": {"refractive_index_at_long_wavelengths": 1.85, "electronic_permittivity": 3.41, "refractive_index_at_589_nm": 1.87, "refractive_index_at_589_nm_by_polarisation": {"across c": 1.91, "along c": 1.81}, "birefringence_at_long_wavelengths": 0.097, "birefringence_at_589_nm": 0.108, "abbe_number": 45, "onset_of_direct_absorption_at_1_per_μm_eV": 4.21, "onset_above_band_gap_eV": 0.13, "onset_of_direct_absorption_at_10_per_μm_eV": 4.28, "direct_absorption_at_589_nm_per_μm": 0, "efficiency_of_an_ideal_solar_cell_0.5_μm_thick_by_direct_absorption_percent": 0.0}, "structure": {"cell": {"a": 4.001, "c": 13.405}, "sites": [["Ce", "1a", 0, 0, 0], ["Ce", "1b", 0, 0, 0.5], ["H", "1c", "1/3", "2/3", 0], ["H", "1f", "2/3", "1/3", 0.5], ["Br", "2h", "1/3", "2/3", 0.3542], ["Cl", "2i", "2/3", "1/3", 0.1312]], "relaxed_in": "r²SCAN+rVV10", "starting_structure": "a calculated one from the Open Quantum Materials Database"}, "ground_state": {"method": "r²SCAN+rVV10", "program": "dft", "energy_above_hull_meV_per_atom": 1, "magnetic_order": "antiferromagnetic"}, "notes_on_the_results": {"notes": ["Every transition is moved up by 3.30 eV, which makes the least direct gap 4.10 eV, as in HSE06. The band gap in HSE06 is 4.08 eV, and without phonons nothing is absorbed between the two.", "The transition across r²SCAN+rVV10's least direct gap is forbidden or nearly so: its Kane energy 2|p|²/m is under 0.01 eV. No transition at that point up to 3.0 eV higher has a mean Kane energy of 1 eV.", "Some polarisation reaches 1 per μm at 4.20 eV, but from 4.45 to 4.94 eV none does, and only at 5.01 eV do they all. By axis, it is first reached at 4.21 eV across c and 4.98 eV along c. In between, the strongest absorption falls back to 0.00 per μm, at 4.68 eV.", "Up to 11 eV, the mean ε₂, smoothed by 0.1 eV, has peaks of 0.61 at 4.3 eV, 0.52 at 5.2 eV, 1.4 at 7.0 eV and 2.7 at 7.8 eV.", "The shift exceeds the gap that it corrects, so the strength of the absorption near the edge is uncertain. Where that absorption is strong, the index is uncertain too, even at long wavelengths. In a magnet one shift for all transitions is crude, and those within an ion's own shell, which colour many such crystals, are missing. Its magnetic order, with its orbitals, has less symmetry than the given structure, and so adds to any difference between polarisations. Domains, or warmth, would average that part out. Local fields would lower the index and the absorption most for light polarised perpendicular to its layers. In our tests on four layered semiconductors, that index less the one within the layers was 0.2 to 0.6 too high, so a large birefringence may be half the real one, and a small one many times too small or of the wrong sign. r²SCAN+rVV10 misplaces the f levels of Ce, so the transitions from or to them are unreliable.", "The order of its spins splits polarisations that the given structure makes alike, so the spread of the onsets is unsure, and the birefringence may owe something to that order.", "A weaker band lies below the main absorption, and the onset at 1 per μm may be either's.", "The remaining notes are on the crystal's structure and ground state.", "In its magnetic order, a distortion shifts atoms by up to 0.01 Å, which is averaged out in the structure that is given."]}, "run_times": {"this_property": ["HSE06 single point with band energies (32 atoms, 12 k-points, bands at 6 k-points, spin-polarised): 23 min on 32 vCPUs (Intel Xeon).", "r²SCAN+rVV10 single point with independent-particle optics, 2 runs (32 atoms, 48 k-points, spin-polarised): 9.9 min (1 k-point for the optics, 143 empty bands) and 83 min (233 empty bands, k·p interpolation between the k-points) on 16 vCPUs (Intel Xeon).", "Together these used 37 vCPU-hours."]}}